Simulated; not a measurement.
{"formula": "ZnAl2Se4", "space_group": "Fd-3m", "property": "elastic stiffness", "method": {"name": "r²SCAN, from the stresses under strains of about 1% with the atoms relaxed, at 0 K", "program": "dft", "known_error": "In our tests of r²SCAN on semiconductors and insulators without moments, the bulk modulus was typically 6% from the measured one (167 crystals), and the shear modulus 4%, mostly too high (57)."}, "notes": ["The constants are the independent ones, in Voigt's notation.", "The first three moduli are a polycrystal's, as Hill's means of Reuss's and Voigt's bounds, and they give the sound speeds and the Debye temperature. The hydrostatic bulk modulus is a single crystal's, in the limit of zero pressure. The minimum conductivity is Cahill's estimate of what vibrations alone would carry in the same solid fully disordered, at high temperature, and isn't the crystal's.", "An elastically stable crystal can still have unstable vibrations.", "The remaining notes are on the crystal's structure and ground state.", "A real form can lie above another if it is made at high pressure or temperature. DFT can also misrank two forms, as r²SCAN puts rutile above anatase, and hcp Co above bcc.", "The gap in r²SCAN is typically 20 to 30% too narrow, by our tests."], "caution": "The crystal's structure or ground state is in some doubt; see the notes after the results.", "structure": {"origin_choice": 2, "cell": {"a": 10.592}, "sites": [["Zn", "8a", 0.125, 0.125, 0.125], ["Al", "16d", 0.5, 0.5, 0.5], ["Se", "32e", 0.259, 0.259, 0.259]], "relaxed_in": "r²SCAN", "starting_structure": "a calculated one from the Materials Project"}, "values": {"bulk_modulus_GPa": 75.8, "shear_modulus_GPa": 39.2, "young_modulus_GPa": 100, "poisson_ratio": 0.28, "elastically_stable": true, "elastic_constants_GPa": {"C11": 105, "C12": 61.1, "C44": 57.7}, "density_g_per_cm3": 4.87, "hydrostatic_bulk_modulus_GPa": 75.8, "bulk_modulus_bounds_GPa": [75.8, 75.8], "shear_modulus_bounds_GPa": [35.0, 43.4], "universal_anisotropy_index": 1.2, "bulk_over_shear_modulus": 1.93, "young_moduli_along_x_y_z_GPa": [60.2, 60.2, 60.2], "linear_compressibilities_along_x_y_z_per_TPa": [4.4, 4.4, 4.4], "longitudinal_sound_speed_km_per_s": 5.13, "transverse_sound_speed_km_per_s": 2.84, "mean_sound_speed_km_per_s": 3.16, "debye_temperature_K": 340, "minimum_lattice_thermal_conductivity_W_per_m_K": 0.78}, "measured": ["Measured on ZnAl2Se4 (defect chalcopyrite, I-4): bulk modulus 43.7 GPa (second-order Birch-Murnaghan fit, high-pressure X-ray diffraction).", "Measured: density 4.84 g/cm³ (spinel, metastable high-pressure phase, X-ray density).", "Measured: density 4.84 g/cm³ (spinel, high-pressure phase, made at 4.5 GPa and 400 C, X-ray density)."], "ground_state": {"method": "r²SCAN", "program": "dft", "energy_above_hull_meV_per_atom": 42, "magnetic_order": "none"}, "notes_on_the_results": {"notes": ["The remaining notes are on the crystal's structure and ground state.", "The crystal lies 42 meV per atom above another structure of this formula, a measured one (COD 1537366) in space group I-4."]}, "run_times": {"this_property": ["r²SCAN relaxation in a fixed cell for the elastic constants, 2 runs (14 atoms, 4×4×4 k-mesh, 3 steps): 10 to 12 s each on 16 vCPUs (AMD EPYC)."]}}